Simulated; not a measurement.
{"formula": "CuAuSe2S2", "space_group": "P2_1/m", "property": "effective masses", "method": {"name": "r²SCAN without spin–orbit coupling or phonons, as the bare bands' conductivity masses, averaged over each edge's carriers at 300 K", "program": "The DFT code and BoltzTraP2 26.3.1"}, "notes": ["A carrier's mass is the harmonic mean over directions.", "The distance to the next band is the least at one k-point, among the states within 0.1 eV of the edge.", "Spin–orbit coupling on its heavy atoms can change the masses markedly.", "Coordinates of k are in the reciprocal axes of the conventional cell.", "The remaining notes are on the crystal's structure and ground state.", "r²SCAN puts Cu's and Ag's filled d levels too high, so such a compound's gap is typically 0.6 to 1.1 eV too narrow, and can close."], "caution": "Some of these results are doubtful; see the notes after them.", "values": {"electron_mass_mₑ": 0.33, "electron_masses_by_direction_mₑ": {"at 4° from c": 0.14, "at 4° from the normal to the bc plane": 0.67, "along b": 2.0}, "electron_density_of_states_mass_mₑ": 0.73, "effective_density_of_conduction_states_at_300_K_per_cm3": 1.6e+19, "conduction_bottom_at": "Γ", "distance_to_the_next_conduction_band_eV": 0.79, "hole_mass_mₑ": 0.7, "hole_masses_by_direction_mₑ": {"along b": 0.44, "at 10° from a": 0.72, "at 10° from the normal to the ab plane": 1.5}, "hole_density_of_states_mass_mₑ": 1.0, "effective_density_of_valence_states_at_300_K_per_cm3": 2.6e+19, "valence_top_at": "near k = (0.5, 0, −0.43)", "distance_to_the_next_valence_band_eV": 0.1}, "structure": {"cell": {"a": 4.376, "b": 7.243, "c": 7.947, "beta": 92.81}, "sites": [["Cu", "2e", 0.4926, 0.25, 0.34], ["Au", "2a", 0, 0, 0], ["Se", "4f", 0.1118, 0.5031, 0.3101], ["S", "2e", 0.5849, 0.25, 0.6278], ["S", "2e", 0.6802, 0.25, 0.0744]], "relaxed_in": "r²SCAN", "starting_structure": "a calculated one from the Open Quantum Materials Database"}, "ground_state": {"method": "r²SCAN", "program": "dft", "energy_above_hull_meV_per_atom": 42, "magnetic_order": "none"}, "notes_on_the_results": {"notes": ["The gap of these bands, 0.21 eV, is well under HSE06's with spin–orbit coupling, 0.70, so a light band's mass is probably too light."], "on_the_method": {"known_error": "These bands' gap is far from HSE06's, which our tests don't cover, and a light band's mass can then be off by a factor of two or more."}}, "run_times": {"this_property": ["r²SCAN single point with band energies, 6 runs (12 atoms, 90 k-points): from 12 s (bands at 58 k-points) to 24 s (bands at 320 k-points) on 16 vCPUs (AMD EPYC), summing to 1.7 min.", "r²SCAN single point with band energies (12 atoms, 90 k-points, bands at 2 k-points): 18 s on 4 vCPUs (AMD EPYC).", "BoltzTraP2, band interpolation and Boltzmann transport (12 atoms, 4 bands, 640 irreducible k-points): 29 s on 4 vCPUs (AMD EPYC).", "Together these used 30 vCPU-minutes."]}}